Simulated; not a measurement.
{"formula": "Rb2Mg3O4", "space_group": "C2/c", "property": "spin–orbit splittings at the band edges", "method": {"name": "r²SCAN with spin–orbit coupling", "program": "dft", "known_error": "In our tests on 11 semiconductors with no atom heavier than tellurium, r²SCAN's split-off energies were typically 5% under the measured ones (in Carrier and Wei, arXiv:cond-mat/0403409), while its gaps are usually too narrow, and its spin splittings have had only one test against measurement (Sakano et al., arXiv:1205.3005)."}, "notes": ["The bands, and so the gap, were made self-consistent with spin–orbit coupling, with no atom moved.", "The crystal has an inversion, which with time reversal keeps every level twofold, so no band's spins are split.", "Coordinates of k are in the reciprocal axes of the conventional cell.", "The remaining notes are on the crystal's structure and ground state.", "The gap in r²SCAN is typically 20 to 30% too narrow, by our tests."], "values": {"r²SCAN_gap_without_the_coupling_eV": 3.72, "r²SCAN_gap_with_the_coupling_eV": 3.72, "valence_top_at": "near k = (0.04, 0, 0.25)", "conduction_bottom_at": "Γ", "valence_spin_splitting_meV": 0, "valence_spin_splitting_coefficient_α_eV_Å": 0, "conduction_spin_splitting_meV": 0, "conduction_spin_splitting_coefficient_α_eV_Å": 0}, "structure": {"cell": {"a": 15.375, "b": 6.527, "c": 5.714, "beta": 101.45}, "sites": [["Rb", "8f", 0.114, 0.1293, 0.004], ["Mg", "4e", 0, 0.488, 0.25], ["Mg", "8f", 0.1965, 0.3808, 0.5931], ["O", "8f", 0.0665, 0.348, 0.5428], ["O", "8f", 0.2409, 0.38, 0.29]], "relaxed_in": "r²SCAN", "starting_structure": "a guess, made by putting other elements into another crystal's structure, and relaxing or resizing it with learned potentials"}, "ground_state": {"method": "r²SCAN", "program": "dft", "energy_above_hull_meV_per_atom": 31, "magnetic_order": "none"}, "notes_on_the_results": {"notes": ["Without the coupling, neither edge is a threefold level that lies clear of the other bands, so no split-off energy is given."]}, "run_times": {"this_property": ["r²SCAN+SOC single point with band energies (18 atoms, 48 k-points, with a search for the band edges over many further k-points): 22 s on 16 vCPUs (Intel Xeon)."]}}